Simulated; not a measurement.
{"material": "amorphous Si₆₈H₂₀N₁₂ at 2.412 g/cm³", "nominal_atomic_percent": {"H": 20.0, "N": 12.0, "Si": 68.0}, "how_its_cells_were_made": "Learned potentials (NEPs) cooled 6 melts of about 116 atoms (starting temperature 2500 to 3000 K) at 5.4 to 26 K/ps, at the stated density. Of several coolings of each, the amorphous one of lowest energy was annealed by the learned potential PET-MAD. The amorphous ones were 6 from NEP89. VASP, in r²SCAN+rVV10 without spin, then relaxed each glass's atoms at 0 K. Springs hindered gas molecules from forming while it was hot. The density is an input. So fast a quench leaves far more dangling bonds than a real film has, and the composition may really crystallise or unmix.", "cell": "Number 1 of 6. One cell's values scatter about the glass's.", "atoms_in_the_cell": {"H": 24, "N": 14, "Si": 80}, "structure": {"method": "A learned potential's quench, last relaxed in r²SCAN+rVV10 by our DFT code.", "cubic_cell_side_angstrom": 11.931, "positions_angstrom": {"H": [[11.37, 1.26, 7.31], [3.63, 10.89, 3.68], [4.51, 3.21, 6.02], [6.0, 8.44, 0.49], [2.94, 3.33, 4.5], [8.16, 10.6, 4.0], [6.02, 6.26, 10.5], [0.2, 6.08, 5.38], [9.89, 1.28, 1.21], [5.09, 2.23, 4.59], [4.35, 3.62, 11.68], [10.53, 0.95, 9.88], [8.44, 1.32, 8.91], [8.43, 9.07, 5.72], [11.5, 9.59, 9.65], [10.88, 0.78, 5.19], [11.79, 3.02, 7.04], [6.85, 10.02, 10.86], [5.82, 4.33, 8.91], [3.21, 7.45, 11.52], [0.89, 2.13, 4.26], [10.09, 10.7, 5.06], [11.19, 3.1, 9.14], [2.37, 6.17, 1.56]], "N": [[7.77, 2.84, 0.9], [3.75, 2.74, 9.36], [6.54, 2.47, 10.33], [9.14, 10.67, 9.47], [4.23, 3.65, 6.9], [7.6, 0.29, 2.05], [4.49, 6.24, 5.68], [9.19, 3.57, 10.54], [8.29, 11.35, 6.91], [10.51, 9.57, 7.28], [8.35, 0.52, 11.28], [6.45, 11.81, 9.06], [7.43, 1.06, 4.69], [10.94, 11.13, 11.67]], "Si": [[4.33, 8.14, 2.47], [7.2, 8.38, 8.39], [4.56, 11.66, 6.21], [0.61, 3.09, 11.22], [7.43, 1.07, 9.97], [10.4, 3.89, 11.78], [0.74, 11.38, 11.39], [5.9, 11.52, 1.69], [7.45, 4.35, 4.67], [5.0, 8.35, 9.1], [2.78, 1.41, 2.14], [9.86, 3.72, 8.93], [9.76, 6.37, 5.89], [11.87, 10.92, 2.83], [0.62, 0.4, 7.63], [3.79, 10.04, 1.27], [3.54, 1.34, 10.41], [7.01, 6.09, 3.28], [1.84, 9.27, 8.12], [6.47, 2.37, 4.03], [2.81, 6.63, 5.42], [1.23, 4.99, 5.11], [10.84, 9.88, 0.98], [7.8, 1.02, 6.39], [8.23, 8.11, 3.2], [1.79, 3.35, 1.34], [10.57, 0.75, 3.73], [4.04, 9.61, 10.93], [4.67, 1.38, 0.77], [8.76, 8.87, 1.08], [2.12, 7.09, 7.6], [2.59, 0.94, 6.46], [2.97, 2.84, 7.76], [2.37, 1.95, 4.38], [4.63, 11.39, 9.56], [7.57, 3.61, 11.18], [6.85, 5.74, 11.64], [10.15, 5.94, 8.15], [5.45, 2.9, 9.0], [4.91, 5.22, 7.04], [4.01, 10.03, 7.76], [9.31, 10.16, 6.17], [8.81, 3.02, 7.04], [6.75, 9.74, 0.39], [0.44, 5.81, 8.45], [8.45, 1.19, 0.91], [0.53, 8.3, 0.17], [3.01, 6.09, 10.94], [6.15, 2.95, 1.76], [3.93, 6.33, 8.84], [5.09, 11.12, 3.95], [8.84, 6.99, 11.68], [2.44, 8.33, 3.9], [10.46, 3.03, 3.27], [5.59, 5.31, 1.64], [3.63, 4.62, 0.61], [7.61, 7.02, 6.53], [9.66, 4.1, 5.19], [0.99, 3.95, 7.21], [6.06, 9.01, 3.87], [11.38, 6.31, 2.46], [1.21, 1.14, 9.97], [9.81, 11.78, 10.58], [8.34, 0.08, 3.58], [0.39, 9.38, 4.54], [9.05, 7.49, 9.46], [10.47, 7.75, 4.14], [1.75, 9.5, 10.43], [1.52, 7.31, 2.03], [7.75, 10.67, 8.43], [0.18, 10.15, 6.83], [0.43, 4.28, 3.02], [5.86, 7.09, 5.03], [11.04, 6.31, 0.14], [9.04, 4.13, 1.73], [7.15, 4.78, 6.93], [10.2, 9.38, 8.97], [5.88, 1.04, 7.62], [1.82, 11.34, 1.53], [0.84, 5.34, 10.66]]}}, "density": {"method": "It's an input.", "g_per_cm3": 2.41}, "pressure": {"method": "The static pressure at that density, in r²SCAN+rVV10 by our DFT code.", "known_error": "It was within 1.5 GPa of VASP's in 19 films. It depends on the quench, and isn't a prediction of a deposited film's stress.", "gpa": 4.6}, "thermal_conductivity": {"method": "Calculated by the harmonic theory of Allen and Feldman, in r²SCAN+rVV10 without spin, by our plane-wave PAW DFT code. That relaxed the cell's atoms again at its volume, to 0.003 eV/Å, and found its force constants by perturbation theory, at 500 eV and the k-point (¼, ¼, ¼). They were interpolated to 4×4×4 wavevectors. The long-ranged forces of the Born charges are left out in this cell, where the filled and empty levels at that k-point, which may be a defect's, lie within 0.5 eV, and the levels there are smeared by 0.05 eV. A mode's diffusivity sums its couplings to the others by the heat flux, and we gave that sum's delta function a Gaussian's standard deviation of 1.2 meV, which is four spacings of the lower half of the modes. The modes have Bose–Einstein statistics, and the structure is frozen at every temperature. Anharmonicity, the long free paths of sound waves, any electrons' heat and a film's interfaces are left out.", "known_error": "It failed its check, and can read far too low. For 17 films of silicon nitride, silicon and carbon at room temperature, it gave a median 0.7 of the measured value, and 0.4 to 1.0 for eight in ten. It told them apart no better than one constant does. Hydrogenated silicon came out at a third of the measured value, and a bulk diamond-like carbon at under a tenth. Three carbon films read 0.8 to 1.5 at room temperature, and 0.4 to 0.9 at 100 K.", "cautions": ["Some of these results are doubtful; see the notes after them."], "at_300_k_w_per_m_k": 0.675, "along_x_y_and_z_at_300_k_w_per_m_k": [0.665, 0.601, 0.758], "by_temperature_w_per_m_k": {"100 K": 0.395, "150 K": 0.521, "200 K": 0.596, "250 K": 0.644, "300 K": 0.675, "400 K": 0.711, "500 K": 0.73, "600 K": 0.741}, "notes_on_the_results": {"cautions": ["In this cell, halving or doubling the Gaussian changes the value at 100 K by 16%."]}}, "run_times": ["r²SCAN+rVV10 relaxation, perturbation theory and Allen–Feldman sums in our DFT code (118 atoms): 1,441 s on 16 vCPUs (AMD EPYC)."]}